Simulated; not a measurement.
{"formula": "SrAu2GaAl", "space_group": "P4/nmm", "property": "orbital make-up of the electronic states", "method": {"name": "r²SCAN, with Löwdin's projections of the states", "program": "our DFT code", "known_error": "In our tests on 61 crystals, our DFT code and VASP agreed within 0.05 eV on a centre and 1 point on a share nine times in ten, but another choice of orbitals often changes a share by 10 to 60% of itself, and typically moves a centre by 0.1 eV, or by 0.3 for an early metal's d and 0.7 for a metal's p."}, "notes": ["Our DFT code projects the states on free atoms' orbitals, made orthogonal by Löwdin's method, and our own script averages over energy, so counts and shares are approximate.", "A shell's centre is the mean energy of the middle 80% of its filled states, over all its element's atoms, and its marks are the means around their 10% and 90% points. Its count includes its share of the bonds, so a formally empty shell has one too.", "Energies are from the Fermi level, and states are counted down to −12 eV, or −17 for Ga 4s, Ga 4p and Al 3p. A shell may have gaps between its marks, so its centre is a mean and needn't be a level. Weight in a distant band can pull a mark far out, and the centre too.", "Densities of states are of both spins, and are converged to about 5%, except beside narrow peaks and in dips. Those at the Fermi level are averaged over about 0.1 eV, so beside a steep edge they take in its tail.", "The rest of the states lies in shells that aren't named, such as most elements' outer s, or in no orbital, as between the atoms. Most metals' empty p shells aren't projected on, so their neighbours' counts and shares take in part of that weight.", "The empty d shell of Sr is projected on for the shares, and not for the counts.", "The d shell of Sr is wide enough to take in part of the neighbours' states, so its weight at the Fermi level can be too high.", "These states are calculated without spin–orbit coupling, which would split Au 5d."], "caution": "The crystal's structure or ground state is in some doubt; see the notes after the results.", "structure": {"origin_choice": 2, "cell": {"a": 4.51, "c": 10.482}, "sites": [["Sr", "2c", 0.25, 0.25, 0.2541], ["Au", "2a", 0.75, 0.25, 0], ["Au", "2c", 0.25, 0.25, 0.6338], ["Ga", "2b", 0.75, 0.25, 0.5], ["Al", "2c", 0.25, 0.25, 0.8779]], "relaxed_in": "r²SCAN", "starting_structure": "a calculated one from the Open Quantum Materials Database"}, "values": {"filled_shells": {"Au 5d": {"electrons_per_atom": 9.6, "centre_eV": -5.22, "lower_mark_eV": -6.3, "upper_mark_eV": -4.1}, "Ga 4s": {"electrons_per_atom": 1.4, "centre_eV": -6.14, "lower_mark_eV": -9.1, "upper_mark_eV": -1.8}, "Ga 4p": {"electrons_per_atom": 2.4, "centre_eV": -2.98, "lower_mark_eV": -7.1, "upper_mark_eV": -0.3}, "Al 3p": {"electrons_per_atom": 2.5, "centre_eV": -3.03, "lower_mark_eV": -6.5, "upper_mark_eV": -0.3}}, "states_at_the_fermi_level_per_eV_per_atom": 0.46, "mean_states_per_eV_per_atom_in_ranges_from_the_fermi_level": {"−1.5 to 0 eV": 0.42, "−0.3 to 0 eV": 0.48, "0 to 0.3 eV": 0.39, "0 to 1.5 eV": 0.37}, "shares_at_the_fermi_level_percent": {"Al 3p": 27, "Sr 4d": 25, "Ga 4p": 23, "Au 5d": 9, "Ga 4s": 2, "the rest": 14}, "states_at_the_fermi_level_per_eV_per_atom_of_its_element": {"Sr 4d": 0.58, "Au 5d": 0.1, "Ga 4s": 0.055, "Ga 4p": 0.52, "Al 3p": 0.61}}, "ground_state": {"method": "r²SCAN", "program": "our DFT code", "energy_above_hull_meV_per_atom": 14, "magnetic_order": "none"}, "notes_on_the_results": {"notes": ["Within 1.5 eV of the Fermi level the density of states, per eV and atom and averaged over about 0.1 eV, is highest (0.52) at −0.35 eV. Within 1.5 eV of the Fermi level it is lowest (0.33) at +1.25 eV.", "The remaining notes are on the crystal's structure and ground state.", "Another structure of this formula, one from OQMD in space group P4/nmm too but with its atoms arranged differently, lies 11 meV per atom below the crystal."]}, "run_times": {"this_property": ["Our DFT code, r²SCAN single point with density of states, 2 runs (10 atoms, 256 k-points, 1,575-point k-mesh for the density of states): 17 s each on 16 vCPUs (AMD EPYC).", "Of these, the runs added for the analysis of the shells (methods run: r²SCAN) used 4.5 vCPU-minutes.", "Of these, the runs added for the analysis of the Fermi level (methods run: r²SCAN) used 4.5 vCPU-minutes.", "A calculation may also rest on runs that weren't added for it."]}}